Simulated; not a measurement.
{"formula": "Hg3Te2Br2", "space_group": "I2_13", "property": "surface energy and band edges", "of": {"face": "(1 1 0)", "terminations": ["HgTe, with TeBr at 0.40 Å beneath it as cut", "Hg, with HgTe at 1.30 Å beneath it as cut"]}, "method": {"name": "r²SCAN+rVV10 on a slab", "program": "dft"}, "notes": ["The slab's two sides differ, so its energy and stress are their means, and any pair of numbers is in the order of the terminations.", "The slab is bare and stoichiometric. A learned potential (PET-OMat) chose its cut.", "The values leave out spin–orbit coupling.", "The remaining notes are on the crystal's structure and ground state.", "The gap in r²SCAN+rVV10 is typically 20 to 30% too narrow, by our tests."], "caution": "Some of these results are doubtful; see the notes after them.", "values": {"mean_surface_energy_J_per_m2": null, "ionisation_energy_eV": null, "electron_affinity_eV": null}, "structure": {"cell": {"a": 9.574}, "sites": [["Hg", "12b", 0.3084, 0, 0.25], ["Te", "8a", 0.2794, 0.2794, 0.2794], ["Br", "8a", 0.0199, 0.0199, 0.0199]], "relaxed_in": "r²SCAN+rVV10", "starting_structure": "a measured one from the Crystallography Open Database", "slab": {"atoms": 42, "thickness_A": 20.3, "surface_cell": {"a": 8.29, "b": 8.29, "gamma": 109.5}}}, "ground_state": {"method": "r²SCAN+rVV10", "program": "dft", "energy_above_hull_meV_per_atom": 0, "magnetic_order": "none"}, "notes_on_the_results": {"notes": ["As cut, the slab has an electric field inside, from a polar cut or from charge that passes between its sides, and it wasn't relaxed. Another termination of this face needn't have one. Such a field tilts a slab's levels, and makes its energy depend on its thickness. So its figures are unreliable, and none is given as a value.", "The cut breaks 4.6 Hg–Br (3.07 Å) and 1.5 Hg–Te (2.70 Å) bonds per nm², besides 1.5 Hg–Br (3.54 Å) contacts, for the two new faces together."], "on_the_method": {"known_error": "None applies, since it gives no value."}}, "run_times": {"this_property": ["The learned potential PET-OMat, first guess at the structure, which DFT may not use (14 atoms): 8 s on 4 vCPUs (Intel Xeon).", "The learned potential PET-OMat, screening and relaxations of candidate slabs, 4 runs (at most 128 atoms): from 71 s (1 face) to 6.7 min (9 faces) on 16 vCPUs, summing to 12 min.", "r²SCAN+rVV10 relaxation in a fixed cell, 6 runs (cell with vacuum): from 49 s (42 atoms, 4 k-points, 9 steps) to 6.9 min (70 atoms, 6 k-points, 21 steps) on 16 vCPUs, summing to 20 min.", "r²SCAN+rVV10 single point, 20 runs: from 19 s (14 atoms, 42 k-points) to 5.6 min (84 atoms, 6 k-points, cell with vacuum) on 16 vCPUs, summing to 38 min.", "r²SCAN+rVV10 single point (14 atoms, 36 k-points): 35 s on 4 vCPUs (Intel Xeon).", "r²SCAN+rVV10 single point (168 atoms, 12 k-points, cell with vacuum): 13 min on 32 vCPUs (Intel Xeon).", "r²SCAN+rVV10 single point, 4 runs: from 24 s (14 atoms, 48 k-points) to 4.8 min (56 atoms, 6 k-points, cell with vacuum) on 4 vCPUs, summing to 6.5 min.", "r²SCAN+rVV10 single point with band energies, 3 runs (cell with vacuum): from 2.9 min (70 atoms, 9 k-points, bands at 12 k-points) to 4.0 min (84 atoms, 6 k-points, bands at 14 k-points) on 16 vCPUs (AMD EPYC), summing to 10 min.", "r²SCAN+rVV10 single point with band energies (14 atoms, 3×3×3 k-mesh, bands at 1 k-point): 21 s on 4 vCPUs (Intel Xeon).", "HSE06 single point with band energies (14 atoms, 3×3×3 k-mesh, bands at 2 k-points): 77 s on 16 vCPUs (Intel Xeon).", "HSE06 single point (42 atoms, 4 k-points, cell with vacuum): 1.9 min on 16 vCPUs (AMD EPYC).", "r²SCAN+rVV10 relaxation in a fixed cell (56 atoms, 4 k-points, cell with vacuum, 11 steps): 3.6 min on 16 vCPUs (Intel Xeon).", "Together these used 30 vCPU-hours.", "These runs were for 6 cuts of its faces together."]}}